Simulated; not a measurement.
{"material": "5 layers of WSe₂, stacked as AbA BcB AbA CaC AbA", "series": ["5 layers of WSe₂: the stacking changes"], "method": "Plane-wave PAW DFT in VASP, with static nuclei and a dipole correction, for a free-standing stack. It's relaxed in r²SCAN+rVV10 at 380 eV and 12×12 k-points, and again in each of rev-vdW-DF2, optB86b-vdW and LDA, on that method's own lattice. The lattice is the lone layer's. HSE06-D3(BJ) gives single points on the r²SCAN+rVV10 structures, at 350 eV and 6×6 k-points. Levels are generalised Kohn–Sham ones, on the mesh and the lines of symmetry, or for HSE06 on its mesh and at the main method's edges and valleys. Spin–orbit coupling is left out unless it's named, and starts with spin were tried in r²SCAN+rVV10. Each layer's type of structure is assumed, and it may never have been made in that form. The stacking is chosen, and keeps its threefold symmetry. It needn't be the lowest. The FFT grids are set by hand, so that compared runs share them, and VASP warns wherever one is under its accurate size.", "definitions": "A stacking's letters are its planes' sites from the bottom, with capitals for the anions and a space between layers. Two layers are parallel if the sites run the same way from the first plane of each to its second. The binding energy is against the layers alone on the same lattice, per area of one interface, and a spacing is between the facing planes of atoms. The potential's step is the electrostatic potential in the vacuum above less that below, and so is positive where the dipole points up. An electron's vacuum level is that much higher below than above. The polarisation is the dipole per area, which is ε₀ times the step. The moved electrons are those that cross the middle of a gap as the layers are put together.", "known_errors": ["Against measurements, r²SCAN+rVV10's mean absolute error, as a share of their mean, is 16% for the steps of BN's and four dichalcogenides' parallel stacks of 2 to 6 layers (chiefly Wang et al., arXiv:2108.07659, and Cao et al., arXiv:2407.20303; 14 values, mostly too low; 18% in changes between like cases, with 13 of 16 the right way; mark met); 0.3% for hexagonal layers' lattice constants, against their bulk crystals' (11 values, mostly too high; 2.2% in changes between like cases, with 53 of 53 the right way; mark met); 1.6% for the distances between layers' middles, against their bulk crystals' (13 values, mostly too high; 3.4% in changes between like cases, with 67 of 67 the right way; mark met). The marks are our own, and were set beforehand.", "r²SCAN+rVV10's steps are 10% off measured ones in bilayers and 20% in thicker stacks, for BN and dichalcogenides. It puts MoS₂'s above those of WS₂, MoSe₂ and WSe₂, where the one study of all four puts it lowest.", "The LDA has no long-range dispersion. Its binding energies in an early sample of bilayers differ from r²SCAN+rVV10's by 34% (144 cases, mostly below, and 50% at worst).", "Band edges and gaps weren't checked against measurements. These methods' gaps, HSE06's included, are usually under a free layer's quasiparticle gap."], "layers": [{"layer": "WSe₂", "structure": "trigonal prismatic (H)", "r²SCAN+rVV10": {"own_lattice_constant_A": 3.303, "strain_percent": 0.0, "size_of_its_own_step_V": 0.0}}], "each_layer_against_the_one_below": ["parallel", "parallel", "parallel", "parallel"], "lattice_constant_A": {"r²SCAN+rVV10": 3.303, "rev-vdW-DF2": 3.299, "optB86b-vdW": 3.297, "LDA": 3.252}, "binding_energy_meV_per_A2": {"r²SCAN+rVV10": 21.88, "LDA": 12.44}, "spacings_from_the_bottom_A": {"r²SCAN+rVV10": [3.276, 3.268, 3.269, 3.277], "rev-vdW-DF2": [3.184, 3.184, 3.186, 3.186], "optB86b-vdW": [3.197, 3.197, 3.198, 3.199], "LDA": [3.078, 3.085, 3.088, 3.081]}, "potential's_step_mV": {"r²SCAN+rVV10": 1.5, "rev-vdW-DF2": 0.1, "optB86b-vdW": 0.2, "LDA": -1.9, "HSE06-D3(BJ)": 1.6}, "methods_agree_on_its_sign": "too small to tell", "polarisation_pC_per_m": {"r²SCAN+rVV10": 0.013, "rev-vdW-DF2": 0.001, "optB86b-vdW": 0.002, "LDA": -0.017, "HSE06-D3(BJ)": 0.014}, "rise_of_the_mean_potential_at_the_atoms_from_each_layer_to_the_next_mV": {"r²SCAN+rVV10": [-38.8, 47.8, 47.6, -53.7], "rev-vdW-DF2": [-40.7, 51.5, 51.9, -60.7], "rev-vdW-DF2 with spin–orbit coupling": [-40.2, 50.8, 51.2, -59.7], "optB86b-vdW": [-39.3, 49.1, 49.4, -57.2], "LDA": [-49.5, 62.7, 63.8, -76.1], "HSE06": [-36.0, 45.0, 44.9, -51.3]}, "electrons_moved_up_across_each_gap_1e12_per_cm2": {"r²SCAN+rVV10": [1.36, -1.46, -1.47, 1.52]}, "gap_eV": {"r²SCAN+rVV10": 1.239, "rev-vdW-DF2": 1.047, "rev-vdW-DF2 with spin–orbit coupling": 0.892, "optB86b-vdW": 1.073, "LDA": 0.96, "HSE06": 1.633}, "valence_and_conduction_edges_against_the_vacuum_above_eV": {"r²SCAN+rVV10": [-5.055, -3.816], "rev-vdW-DF2": [-5.075, -4.028], "rev-vdW-DF2 with spin–orbit coupling": [-5.021, -4.13], "optB86b-vdW": [-5.039, -3.966], "LDA": [-5.05, -4.09], "HSE06": [-5.231, -3.598]}, "their_places": {"r²SCAN+rVV10": ["Γ, with 10%, 40%, 35%, 13% and 2% on the layers from the bottom", "0.56 of the way from Γ to K, with 4%, 13%, 31%, 39% and 13% on the layers from the bottom"], "rev-vdW-DF2 with spin–orbit coupling": ["Γ, with 11%, 43%, 34%, 11% and 2% on the layers from the bottom", "0.56 of the way from Γ to K, with 4%, 12%, 29%, 41% and 14% on the layers from the bottom"], "HSE06": ["Γ, with 9%, 39%, 36%, 14% and 2% on the layers from the bottom", "0.56 of the way from Γ to K, with 5%, 14%, 31%, 37% and 13% on the layers from the bottom"]}, "r²SCAN+rVV10_structure": {"cell_A": [[2.8606, -1.6516, 0.0], [2.8606, 1.6516, 0.0], [0.0, 0.0, 44.0]], "fractional_positions": {"Se": "0.0000 0.0000 0.1618; 0.0000 0.0000 0.2376; 0.3333 0.3333 0.3120; 0.3333 0.3333 0.3878; 0.0000 0.0000 0.4621; 0.0000 0.0000 0.5379; 0.6667 0.6667 0.6122; 0.6667 0.6667 0.6880; 0.0000 0.0000 0.7625; 0.0000 0.0000 0.8383", "W": "0.3333 0.3333 0.1996; 0.6667 0.6667 0.3499; 0.3333 0.3333 0.5000; 0.0000 0.0000 0.6501; 0.3333 0.3333 0.8004"}}, "run_times": ["r²SCAN+rVV10 relaxation in VASP, 3 runs (3 atoms): 64 to 112 s each on 8 vCPUs (AMD EPYC).", "r²SCAN+rVV10 relaxation in VASP (15 atoms): 934 s on 16 vCPUs (AMD EPYC).", "r²SCAN+rVV10 single point and bands in VASP (15 atoms): 287 s on 32 vCPUs (AMD EPYC).", "rev-vdW-DF2 relaxation in VASP, 2 runs (3 atoms): 71 to 74 s each on 8 vCPUs (AMD EPYC).", "rev-vdW-DF2 relaxation in VASP (15 atoms): 428 s on 16 vCPUs (AMD EPYC).", "rev-vdW-DF2 single point and bands in VASP (15 atoms): 367 s on 16 vCPUs (AMD EPYC).", "rev-vdW-DF2 single point and bands with spin–orbit coupling in VASP (15 atoms): 902 s on 32 vCPUs (AMD EPYC).", "optB86b-vdW relaxation in VASP, 2 runs (3 atoms): 71 to 81 s each on 8 vCPUs (AMD EPYC, Intel Xeon).", "optB86b-vdW relaxation in VASP (15 atoms): 355 s on 16 vCPUs (Intel Xeon).", "optB86b-vdW single point and bands in VASP (15 atoms): 188 s on 16 vCPUs (Intel Xeon).", "LDA relaxation in VASP, 2 runs (3 atoms): 26 to 29 s each on 8 vCPUs (AMD EPYC).", "LDA relaxation in VASP (15 atoms): 308 s on 16 vCPUs (Intel Xeon).", "LDA single point and bands in VASP (15 atoms): 271 s on 16 vCPUs (AMD EPYC).", "r²SCAN+rVV10 single points with spin in VASP (15 atoms): 1,233 s on 16 vCPUs (AMD EPYC).", "r²SCAN+rVV10 single points of the layers, together and alone, in VASP (15 atoms): 505 s on 16 vCPUs (AMD EPYC).", "HSE06-D3(BJ) single point in VASP (15 atoms): 918 s on 32 vCPUs (Intel Xeon)."]}